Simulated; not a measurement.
{"formula": "Ti2Ni2IrCuAl2", "space_group": "P-4m2", "property": "Mössbauer parameters", "of": {"nucleus": "193Ir"}, "method": {"name": "r²SCAN", "program": "dft", "known_error": "These runs use the DFT code's usual PAW data, as the ground state did."}, "notes": ["The hyperfine field rests on the calculated magnetic order, leaves out its orbital and dipolar parts, which can be as large, and isn't given as a value. It has hardly been tested at this nucleus, and may be several times off.", "Spin–orbit coupling is left out, which can move the gradients at and beside Ir. In our tests it moved some heavy elements' by next to nothing, and Bi's in Bi₂Se₃ by over half.", "The gradients are those of the magnetic state, whose order, uneven filling of the orbitals or slight distortion can give a site a gradient or an asymmetry that the structure's symmetry forbids.", "A range runs over a site's atoms, which the magnetic state makes differ."], "caution": "The crystal's structure or ground state is in some doubt; see the notes after the results.", "values": {"sites": {"Ir": {"isomer_shift_mm_per_s": {"from": 1.34, "to": 1.37}, "quadrupole_splitting_mm_per_s": {"from": -0.05, "to": 0.12}, "Vzz_1e21_V_per_m2": {"from": -0.31, "to": 0.73}, "asymmetry": {"from": 0.45, "to": 0.75}, "contact_hyperfine_field_T": null}}}, "structure": {"cell": {"a": 4.195, "c": 6.016}, "sites": [["Ti", "2g", 0, 0.5, 0.2532], ["Ni", "1a", 0, 0, 0], ["Ni", "1c", 0.5, 0.5, 0.5], ["Ir", "1b", 0.5, 0.5, 0], ["Cu", "1d", 0, 0, 0.5], ["Al", "2g", 0, 0.5, 0.7436]], "relaxed_in": "r²SCAN", "starting_structure": "a calculated one from the Open Quantum Materials Database"}, "ground_state": {"method": "r²SCAN", "program": "dft", "energy_above_hull_meV_per_atom": 27, "magnetic_order": "antiferromagnetic", "kind_of_order_is_decided_in_this_method": false}, "notes_on_the_results": {"notes": ["The parameters are for atoms at rest. Velocities are for the γ ray of 73 keV. The splitting has the sign of eQVzz, for the ground level's tabulated quadrupole moment Q of +751 mb (Stone, IAEA, INDC(NDS)-0833, 2021).", "At Ir, a coarser mesh of k-points changes the quadrupole splitting by 0.03 mm/s.", "At Ir the calculation gives a contact hyperfine field of zero.", "By Löwdin's projections in the DFT code, Ir's d orbitals hold 8.09 electrons, and dxy + dx²−y² − (dxz + dyz)/2 − dz² is −0.03, with z along the axis of Vzz. These counts move charge from anions to cations, so they compare only between sites with like neighbours, and to about 0.03 electron. A positive imbalance makes Vzz more positive, but uneven p orbitals, which aren't counted, often outweigh it.", "The isomer shift is against Ir metal, from the density at the nucleus by a straight line that is fitted to the measured shifts of 7 sites. So few sites make the known error itself unsure, and five of them are complex ions, which we calculated in salts of our own choice.", "The remaining notes are on the crystal's structure and ground state.", "The magnetic order is undecided, since the lowest states are too close to rank with confidence. DFT often gives a metal weak moments that the real one lacks, so this one's may not be real.", "In its magnetic order, a distortion shifts atoms by up to 0.01 Å, which is averaged out in the structure that is given."]}, "run_times": {"this_property": ["r²SCAN single point with electric field gradients (32 atoms, 240 k-points, spin-polarised): 3.3 min on 16 vCPUs (Intel Xeon).", "r²SCAN single point with electric field gradients on a coarser k-mesh as a check (32 atoms, 120 k-points, spin-polarised): 2.0 min on 16 vCPUs (Intel Xeon).", "r²SCAN single point (32 atoms, 256 k-points, spin-polarised): 3.8 min on 16 vCPUs (AMD EPYC).", "Together these used 2.4 vCPU-hours."]}}